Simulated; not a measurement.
{"material": "amorphous SiO₂/largely crystalline HfO₂ with an oxide layer of 75% Ce and 25% Dy", "family": "dipole layers between amorphous silica and largely crystalline hafnia", "design": {"dopant": "Ce", "codopant": "Dy", "share": 25}, "added_cations_1e14_per_cm2": {"Ce": 5.44, "Dy": 1.81}, "method": "Learned potentials made this structure. NEP89 quenched the two films, and PET-MAD relaxed them, and then, with every mass set to 25 u, melted the middle of the stack at 5000 K, held it at 3200 K for 4.5 ps, cooled it to 1400 K in 9 ps and then to 100 K, and relaxed it. r²SCAN in our DFT code at 500 eV (PAW, Γ point, dipole correction) then relaxed it for up to 12 steps, towards 0.12 eV/Å. Atoms tagged 0 stayed where the potentials put them, and those tagged 2 moved as one body. The undoped stacks' and crystalline oxides' values were calculated beforehand in our DFT code, with the same PAW files. A threshold shift is the vacuum step of a blank, which is the same stack with a layer of HfO₂, less this stack's. The learned potential is poor for open 4f shells, so it melted Y in place of Dy, and only the DFT relaxation tells the two apart. There Dy is trivalent, with its 4f electrons held in the core, so their levels are left out of the gap.", "check_against_measurements": "This method missed its check: for six elements, differences between mean shifts were 0.32 V off, where 0.25 was allowed and predicting no change gives 0.44. That supports a large change's direction, and not its size. The other quantities are unchecked. No measured shift was compared for Ce. Measured with Dy alone, in other stacks: about −0.25 V from a 1 nm cap, of which an unknown share reached the interface (Van Elshocht et al., Journal of Vacuum Science and Technology B 27, 209, 2009).", "limits": "There is no silicon channel, gate metal or fixed charge, and the layer was put at the interface by hand. The potentials have no explicit long-range electrostatics. PET-MAD's energies favour large dipoles more than r²SCAN's do, so it probably exaggerates differences between layers. The slab's free faces can set its gap. The melt's height is fixed by an assumed volume for each oxide, which the added thickness mostly repeats.", "note": "This is one small glass. Its step scatters from glass to glass by 0.6 to 1.2 V, depending on the layer, so only the mean of many is a prediction. A state's shares are as our DFT code divides it among the atoms, and another division would give other shares.", "caution": "Some of these results are doubtful; see the notes after them.", "zero_of_the_shifts": "The blank only adds HfO₂ to HfO₂, which should shift nothing, yet its vacuum step lies 0.26 ± 0.05 V from that of the stack with no layer, for an unknown cause. So the zero of these shifts is unsure by about that much, and those from the blank were mostly more negative than the measured ones.", "threshold_shift_of_all_cells_V": {"mean": -0.391, "standard_error": 0.057, "cells": 126, "mean_from_the_stack_with_no_layer": -0.13}, "r2SCAN": {"vacuum_step_hafnia_less_silica_eV": -0.804, "slab_gap_eV": 1.442, "highest_filled_state_shares": {"O": 0.95, "Si": 0.0, "Hf": 0.04, "Ce": 0.0, "Dy": 0.0}, "lowest_empty_state_shares": {"O": 0.04, "Si": 0.0, "Hf": 0.0, "Ce": 0.96, "Dy": 0.0}, "threshold_shift_V": -1.199, "largest_force_left_eV_per_angstrom": 0.082, "dopants": {"Ce": {"effective_coordination_number": 4.8, "oxygen_bond_angstrom": 2.217, "share_of_its_oxygens_on_Si": 0.54, "share_of_its_oxygens_on_Hf": 0.5}, "Dy": {"effective_coordination_number": 5.87, "oxygen_bond_angstrom": 2.276, "share_of_its_oxygens_on_Si": 0.54, "share_of_its_oxygens_on_Hf": 0.54}}, "Si_O_Si_bridges": 40, "oxygens_on_one_Si": 17, "O_O_bonds": 0}, "structure_from_the_learned_potentials": {"cell_angstrom": [10.5, 10.5, 30.0], "elements": "O O Si O Si Si Si O O O O Si O O O O O O O Si O Si O Si O Si Si O O Si O Si O O O O O Si O O Si O Si Si O O Si O O O O Si Si O O O Si O Si O O O O O O O O Si O Si Si O Hf O O Hf O Hf O O Hf O Hf O O O O O Hf Hf O O Hf O O O O Hf O O Hf O O O O O O O Hf Hf O O O O Hf O Hf O Hf Hf O O Hf Hf Hf O O Hf O O Hf O Hf O O O O Hf O Hf O O O O O O Ce O O Ce O O Dy O O O O Ce Ce O Dy O O O Ce O Ce", "tags": "01110001101101101001010101101101101111000100010111111011000110001001110122111111122221211221121121211211112212212122222112221121222221112211212111111111111111111111111", "positions_angstrom": [[1.367, 3.552, 9.17], [1.084, 4.975, 11.358], [6.779, 5.028, 9.732], [0.868, 1.719, 13.543], [2.68, 0.043, 7.375], [1.785, 3.06, 7.674], [7.221, 2.867, 6.059], [0.795, 7.437, 16.009], [8.97, 9.406, 11.097], [1.906, 1.447, 7.607], [6.554, 8.588, 11.318], [5.454, 7.448, 11.367], [5.672, 4.278, 8.762], [4.42, 5.437, 17.384], [2.426, 9.868, 15.799], [3.459, 10.0, 8.721], [1.023, 8.992, 18.08], [0.466, 3.497, 6.748], [2.461, 7.602, 8.7], [10.032, 2.185, 12.735], [6.526, 1.433, 5.657], [6.008, 6.004, 14.048], [8.234, 2.994, 7.411], [7.469, 9.758, 10.715], [9.153, 5.465, 6.681], [10.054, 2.23, 17.565], [7.328, 1.242, 12.862], [6.089, 9.77, 6.891], [6.973, 0.63, 11.401], [6.362, 7.457, 16.909], [8.081, 5.749, 8.999], [0.006, 8.944, 10.97], [10.484, 2.472, 11.177], [5.876, 3.805, 6.272], [0.803, 9.605, 12.182], [9.912, 3.275, 18.88], [5.892, 6.147, 10.538], [1.238, 3.445, 10.781], [10.291, 7.312, 7.994], [7.688, 7.738, 7.469], [4.943, 3.433, 7.582], [8.943, 1.029, 12.997], [8.811, 6.591, 7.802], [9.366, 3.856, 6.528], [3.839, 0.305, 6.227], [3.995, 8.038, 10.832], [5.399, 0.698, 6.624], [3.462, 1.801, 14.018], [0.383, 6.372, 13.46], [1.91, 4.039, 13.951], [2.658, 7.931, 13.76], [3.154, 4.783, 16.674], [7.994, 4.279, 12.366], [5.242, 8.067, 8.681], [7.287, 4.004, 10.868], [7.555, 8.578, 16.736], [3.756, 8.474, 9.253], [8.5, 3.417, 5.139], [6.584, 8.789, 8.059], [6.589, 6.63, 18.334], [4.826, 4.888, 14.048], [1.533, 9.385, 7.078], [3.312, 3.668, 7.372], [7.314, 9.8, 9.108], [6.495, 0.653, 14.105], [0.505, 9.265, 9.471], [5.182, 1.82, 7.814], [10.428, 6.021, 11.923], [6.988, 2.843, 12.934], [2.26, 2.587, 13.314], [1.046, 8.33, 8.257], [6.36, 6.603, 15.488], [8.376, 9.63, 23.327], [4.878, 0.566, 24.854], [3.618, 3.303, 16.207], [1.517, 0.09, 19.405], [1.233, 4.087, 21.122], [4.948, 0.171, 19.437], [8.454, 4.026, 21.106], [4.901, 1.576, 20.932], [10.101, 2.5, 20.829], [10.123, 5.498, 23.045], [1.371, 4.379, 23.331], [3.126, 0.242, 23.042], [3.124, 5.49, 23.036], [6.645, 2.383, 16.158], [10.126, 0.247, 23.034], [8.271, 1.526, 21.08], [1.508, 5.366, 19.564], [6.625, 6.966, 24.427], [1.373, 0.564, 24.855], [9.763, 9.497, 15.545], [6.646, 8.001, 20.742], [1.371, 3.006, 24.805], [6.511, 4.104, 19.182], [3.221, 4.106, 19.355], [4.87, 3.008, 24.809], [4.911, 5.314, 19.334], [3.123, 2.964, 22.849], [10.156, 0.702, 19.772], [8.262, 0.1, 19.594], [8.372, 5.818, 24.861], [10.307, 6.353, 19.161], [6.552, 9.34, 19.268], [3.189, 1.32, 19.031], [1.525, 1.593, 20.948], [10.124, 8.221, 22.848], [6.624, 8.219, 22.844], [6.655, 2.792, 20.721], [10.125, 6.968, 24.433], [4.875, 5.816, 24.85], [4.84, 9.374, 21.209], [10.126, 2.971, 22.847], [8.358, 9.315, 21.26], [3.126, 6.963, 24.424], [3.125, 8.215, 22.84], [10.126, 1.714, 24.429], [6.626, 0.247, 23.037], [6.626, 1.712, 24.432], [3.203, 2.689, 20.756], [8.247, 6.771, 20.71], [8.376, 0.564, 24.855], [1.375, 9.629, 23.326], [3.125, 1.713, 24.433], [10.032, 7.819, 20.661], [1.404, 6.828, 21.035], [8.374, 8.26, 24.8], [3.133, 8.004, 20.734], [4.874, 8.258, 24.798], [8.377, 3.006, 24.802], [4.874, 4.375, 23.33], [6.626, 5.494, 23.039], [8.375, 4.381, 23.332], [4.902, 8.177, 16.908], [6.654, 1.341, 19.134], [1.381, 9.329, 21.055], [1.377, 8.258, 24.799], [4.876, 9.629, 23.326], [4.888, 0.408, 17.237], [9.718, 8.209, 17.109], [1.377, 5.817, 24.856], [9.238, 8.794, 19.01], [6.62, 2.968, 22.851], [4.98, 6.841, 20.705], [9.991, 3.215, 16.273], [8.964, 5.497, 11.692], [0.111, 5.191, 15.621], [2.777, 5.899, 15.522], [0.993, 1.432, 17.611], [0.877, 9.128, 14.292], [1.666, 4.843, 17.423], [3.318, 9.299, 19.146], [5.354, 2.834, 14.518], [7.324, 5.292, 13.485], [3.001, 6.704, 19.112], [4.924, 4.124, 21.222], [9.344, 3.589, 13.175], [2.823, 7.996, 17.119], [3.017, 1.242, 16.592], [9.161, 6.155, 16.797], [8.386, 5.254, 19.004], [5.298, 7.05, 12.952], [2.486, 2.847, 11.677], [8.855, 1.09, 17.599], [7.005, 0.481, 16.398], [0.148, 7.333, 11.026], [2.825, 6.025, 13.344]]}, "structure_after_r2SCAN": {"cell_angstrom": [10.5, 10.5, 30.0], "elements": "O O Si O Si Si Si O O O O Si O O O O O O O Si O Si O Si O Si Si O O Si O Si O O O O O Si O O Si O Si Si O O Si O O O O Si Si O O O Si O Si O O O O O O O O Si O Si Si O Hf O O Hf O Hf O O Hf O Hf O O O O O Hf Hf O O Hf O O O O Hf O O Hf O O O O O O O Hf Hf O O O O Hf O Hf O Hf Hf O O Hf Hf Hf O O Hf O O Hf O Hf O O O O Hf O Hf O O O O O O Ce O O Ce O O Dy O O O O Ce Ce O Dy O O O Ce O Ce", "tags": "01110001101101101001010101101101101111000100010111111011000110001001110122111111122221211221121121211211112212212122222112221121222221112211212111111111111111111111111", "positions_angstrom": [[1.367, 3.552, 9.17], [0.915, 4.986, 11.303], [6.773, 5.033, 9.727], [0.742, 1.739, 13.518], [2.68, 0.043, 7.375], [1.785, 3.06, 7.674], [7.221, 2.867, 6.059], [0.644, 7.451, 15.931], [8.956, 9.505, 11.096], [1.906, 1.447, 7.607], [6.59, 8.554, 11.311], [5.451, 7.456, 11.356], [5.672, 4.278, 8.762], [4.237, 5.507, 17.31], [2.304, 9.89, 15.737], [3.459, 10.0, 8.721], [0.88, 9.04, 17.947], [0.466, 3.497, 6.748], [2.461, 7.602, 8.7], [9.911, 2.194, 12.698], [6.526, 1.433, 5.657], [5.886, 6.013, 14.039], [8.234, 2.994, 7.411], [7.44, 9.778, 10.714], [9.153, 5.465, 6.681], [9.879, 2.255, 17.468], [7.198, 1.258, 12.838], [6.089, 9.77, 6.891], [6.857, 0.626, 11.382], [6.223, 7.492, 16.878], [8.081, 5.749, 8.999], [-0.03, 8.991, 10.959], [10.368, 2.475, 11.138], [5.876, 3.805, 6.272], [0.785, 9.665, 12.146], [9.738, 3.303, 18.775], [5.869, 6.136, 10.539], [1.124, 3.452, 10.761], [10.291, 7.312, 7.994], [7.688, 7.738, 7.469], [4.943, 3.433, 7.582], [8.815, 1.056, 12.986], [8.811, 6.591, 7.802], [9.366, 3.856, 6.528], [3.839, 0.305, 6.227], [4.0, 8.062, 10.827], [5.399, 0.698, 6.624], [3.33, 1.806, 13.99], [0.285, 6.379, 13.429], [1.792, 4.055, 13.917], [2.552, 7.95, 13.69], [3.0, 4.818, 16.584], [7.891, 4.295, 12.366], [5.242, 8.067, 8.681], [7.282, 3.985, 10.839], [7.433, 8.593, 16.698], [3.756, 8.474, 9.253], [8.5, 3.417, 5.139], [6.584, 8.789, 8.059], [6.434, 6.647, 18.287], [4.682, 4.921, 14.02], [1.533, 9.385, 7.078], [3.312, 3.668, 7.372], [7.314, 9.8, 9.108], [6.348, 0.68, 14.074], [0.505, 9.265, 9.471], [5.182, 1.82, 7.814], [10.298, 6.053, 11.905], [6.871, 2.86, 12.899], [2.132, 2.602, 13.291], [1.046, 8.33, 8.257], [6.229, 6.616, 15.472], [8.189, 9.609, 23.23], [4.691, 0.545, 24.757], [3.48, 3.342, 16.133], [1.33, 0.104, 19.325], [1.044, 4.07, 21.019], [4.772, 0.162, 19.371], [8.275, 4.023, 20.99], [4.72, 1.571, 20.842], [9.92, 2.508, 20.739], [9.936, 5.477, 22.948], [1.184, 4.358, 23.234], [2.939, 0.221, 22.945], [2.937, 5.468, 22.939], [6.444, 2.407, 16.13], [9.939, 0.226, 22.937], [8.092, 1.52, 21.001], [1.322, 5.369, 19.483], [6.438, 6.944, 24.33], [1.186, 0.543, 24.758], [9.625, 9.519, 15.473], [6.472, 7.989, 20.648], [1.184, 2.985, 24.708], [6.329, 4.1, 19.086], [3.036, 4.122, 19.261], [4.683, 2.987, 24.712], [4.74, 5.307, 19.26], [2.936, 2.943, 22.752], [9.975, 0.747, 19.65], [8.094, 0.098, 19.531], [8.185, 5.797, 24.764], [10.148, 6.381, 19.052], [6.385, 9.339, 19.174], [3.011, 1.33, 18.947], [1.35, 1.578, 20.867], [9.937, 8.2, 22.751], [6.437, 8.198, 22.747], [6.476, 2.78, 20.625], [9.938, 6.947, 24.336], [4.688, 5.795, 24.753], [4.66, 9.364, 21.104], [9.939, 2.95, 22.75], [8.176, 9.301, 21.162], [2.938, 6.942, 24.327], [2.938, 8.194, 22.743], [9.939, 1.693, 24.332], [6.439, 0.226, 22.94], [6.439, 1.691, 24.335], [3.02, 2.69, 20.66], [8.074, 6.764, 20.613], [8.189, 0.544, 24.758], [1.188, 9.608, 23.229], [2.938, 1.692, 24.336], [9.862, 7.808, 20.589], [1.233, 6.798, 20.969], [8.187, 8.239, 24.703], [2.95, 8.0, 20.645], [4.687, 8.236, 24.701], [8.19, 2.985, 24.706], [4.687, 4.354, 23.233], [6.439, 5.473, 22.942], [8.188, 4.36, 23.235], [4.785, 8.244, 16.854], [6.484, 1.331, 19.036], [1.174, 9.308, 20.937], [1.19, 8.237, 24.702], [4.689, 9.608, 23.229], [4.704, 0.446, 17.164], [9.572, 8.23, 17.04], [1.19, 5.796, 24.759], [9.118, 8.822, 18.938], [6.433, 2.946, 22.754], [4.792, 6.841, 20.602], [9.842, 3.232, 16.171], [8.8, 5.601, 11.75], [-0.048, 5.229, 15.548], [2.63, 5.94, 15.437], [0.823, 1.466, 17.521], [0.772, 9.169, 14.253], [1.503, 4.855, 17.311], [3.138, 9.31, 19.054], [5.218, 2.854, 14.47], [7.186, 5.25, 13.515], [2.788, 6.728, 19.018], [4.74, 4.113, 21.114], [9.248, 3.612, 13.136], [2.682, 7.998, 17.067], [2.85, 1.283, 16.546], [9.002, 6.181, 16.718], [8.216, 5.258, 18.945], [5.241, 7.07, 12.93], [2.37, 2.873, 11.664], [8.683, 1.113, 17.486], [6.825, 0.495, 16.37], [0.047, 7.377, 11.039], [2.721, 6.049, 13.28]]}, "notes_on_the_results": {"known_limit": "Where our DFT code holds a lanthanide's 4f shell in the core, it uses pslibrary's PAW files with an added f projector. That projector was set by agreement with VASP, so a repeat in VASP isn't wholly independent. "}, "run_times": ["melt and quench of 2 cells with the learned potential PET-MAD, 64 runs (167 atoms): 2,269 to 6,037 s each on 4 vCPUs (AMD EPYC, Intel Xeon).", "r²SCAN relaxation in our DFT code, 127 runs (167 atoms): 453 to 4,989 s each on 16 vCPUs (AMD EPYC, Intel Xeon).", "HSE06 single point in our DFT code, 4 runs (167 atoms): 740 to 1,771 s each on 16 vCPUs (Intel Xeon).", "r²SCAN relaxation in our DFT code, with no result as it passed its time limit: 21,604 s on 16 vCPUs (Intel Xeon)."]}